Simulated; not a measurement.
{"formula": "Ba2SnGeN", "space_group": "P2_1/m", "property": "relaxed structure and formation energy", "method": {"name": "r²SCAN+rVV10", "program": "dft"}, "notes": ["A learned potential took the relaxation's first steps, and DFT finished it. No distortion of lower symmetry was looked for, except any that an order of spins or orbitals brings, so the crystal may be unstable against one.", "The values with spin–orbit coupling rest on a further run, with no atom moved. All the others leave it out.", "The hull is built from a list of measured and predicted phases of these elements, in the same method. Most of those were relaxed by a learned potential and then loosely by DFT, which in a few left the potential's cell as it was.", "The states at the Fermi level are averaged over about 0.1 eV.", "A label such as Ba1 counts that element's sites, in the structure's order.", "The formation energy is relative to bcc Ba, grey Sn, diamond Ge and N₂ molecules.", "Our list of phases has no other structure of this formula, so none was compared."], "structure": {"cell": {"a": 7.212, "b": 4.304, "c": 9.904, "beta": 110.47}, "sites": [["Ba", "2e", 0.2089, 0.25, 0.4667], ["Ba", "2e", 0.2126, 0.25, 0.8673], ["Sn", "2e", 0.6854, 0.25, 0.8112], ["Ge", "2e", 0.5454, 0.25, 0.2807], ["N", "2e", 0.8194, 0.25, 0.3302]], "relaxed_in": "r²SCAN+rVV10", "before_relaxation": {"source": "a calculated one from the Alexandria database", "space_group": "P2_1/m", "cell": {"a": 7.278, "b": 4.404, "c": 10, "beta": 110.37}, "sites": [["Ba", "2e", 0.2103, 0.25, 0.4661], ["Ba", "2e", 0.2138, 0.25, 0.8683], ["Sn", "2e", 0.6845, 0.25, 0.8095], ["Ge", "2e", 0.5472, 0.25, 0.2804], ["N", "2e", 0.8202, 0.25, 0.3293]]}}, "values": {"formation_energy_eV_per_atom": -0.765, "energy_above_hull_meV_per_atom": 39, "cohesive_energy_eV_per_atom": 4.12, "band_gap_eV": 0.0, "states_at_fermi_level_per_eV_per_atom": 0.3, "unenhanced_sommerfeld_coefficient_mJ_per_K2_per_mol_of_atoms": 0.71, "density_g_per_cm3": 5.54, "volume_Å3_per_atom": 28.8, "magnetic_order": "none", "formation_energy_with_spin_orbit_eV_per_atom": -0.766, "band_gap_with_spin_orbit_eV": 0.0, "states_at_fermi_level_with_spin_orbit_per_eV_per_atom": 0.3, "dimensions_of_bonding": 3, "is_polar": false, "nearest_neighbours_Å": {"Ge–N": 1.86, "Ba–N": 2.66, "Sn–Ge": 2.68}, "neighbours": {"Ba1": "3 N (1 at 2.66 and 2 at 3.00 Å), 3 Ge (2 at 3.31 and 1 at 3.52 Å) and 2 Sn at 3.77 Å [1 more Sn at 3.90 Å]", "Ba2": "2 N at 2.86 Å (97° apart), 2 Ge at 3.41 Å and 4 Sn (2 at 3.64 and 2 at 3.70 Å)", "Sn": "2 Ge at 2.68 Å (107° apart) and 6 Ba (2 at 3.64, 2 at 3.70 and 2 at 3.77 Å) [1 more Ba at 3.90 Å]", "Ge": "1 N at 1.86 Å, 2 Sn at 2.68 Å and 5 Ba (2 at 3.31, 2 at 3.41 and 1 at 3.52 Å)", "N": "1 Ge at 1.86 Å and 5 Ba (1 at 2.66, 2 at 2.86 and 2 at 3.00 Å) [NGeBa₅ octahedron, uneven bonds, angles 82 to 100°]"}, "shortest_distances_of_other_pairs_Å": {"Ba–Ba": 3.94}, "lowest_mixture_of_other_formulas": [{"formula": "BaSn", "space_group": "Cmcm", "share_of_atoms": 0.4, "formation_energy_eV_per_atom": -0.87, "structure_is_from": "the Materials Project"}, {"formula": "BaGeN2", "space_group": "Cmce", "share_of_atoms": 0.267, "formation_energy_eV_per_atom": -0.763, "structure_is_by_analogy": true}, {"formula": "Ba3Ge2N2", "space_group": "P2_1/m", "share_of_atoms": 0.233, "formation_energy_eV_per_atom": -0.808, "structure_is_from": "the Materials Project"}, {"formula": "BaGe2", "space_group": "Pnma", "share_of_atoms": 0.1, "formation_energy_eV_per_atom": -0.644, "structure_is_from": "the Materials Project"}], "energy_above_that_mixture_meV_per_atom": 39}, "notes_on_the_results": {"notes": ["Through its 3 N, Ba1 shares edges with 3 Ba, and corners with 6 Ba (Ba–N–Ba 92 to 171°). Through its 2 N, Ba2 shares an edge with 1 Ba, and corners with 6 Ba (Ba–N–Ba 97 to 171°). That count leaves out Sn and Ge.", "No moments survive from a start with parallel spins.", "Its electrons could fill whole bands, but these overlap the next by at least 1.53 eV."], "on_the_method": {"known_error": "On compounds with a large volume per atom in our tests, it missed measured formation enthalpies by 0.06 eV per atom and volumes by 1.7% on average. Its competing phases and elements may have used any of our builds. Put on one zero, their energies agreed within 0.13 meV per atom in nine of ten, but about one magnetic run in fifty ended in another state."}}, "run_times": {"relaxation_and_ground_state": ["The learned potential PET-MAD, first guess at the structure, which DFT may not use (10 atoms): 19 s on 4 vCPUs (AMD EPYC).", "r²SCAN+rVV10 single point, 2 runs (10 atoms): 14 s (36 k-points, spin-polarised) and 17 s (120 k-points, light settings) on 4 vCPUs (AMD EPYC).", "r²SCAN+rVV10 single point, 2 runs (10 atoms): 10 s (120 k-points, spin-polarised, light settings) and 13 s (320 k-points) on 16 vCPUs (AMD EPYC).", "r²SCAN+rVV10 relaxation (10 atoms, 140 k-points, 8 steps): 22 s on 16 vCPUs (AMD EPYC).", "r²SCAN+rVV10 single point with band energies (10 atoms, 168 k-points, bands at 252 k-points): 18 s on 16 vCPUs (AMD EPYC).", "r²SCAN+rVV10 single point with density of states (10 atoms, 60 k-points, 480-point k-mesh for the density of states): 14 s on 16 vCPUs (AMD EPYC).", "r²SCAN+rVV10+SOC single point with density of states (10 atoms, 60 k-points, 480-point k-mesh for the density of states): 38 s on 16 vCPUs (AMD EPYC).", "Together these used 34 vCPU-minutes."]}}